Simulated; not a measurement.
{"formula": "ZrTiSbP", "space_group": "P6_3mc", "property": "Bader charges", "method": {"name": "r²SCAN, with Bader's analysis of the density", "program": "our DFT code", "known_error": "In our tests on over 100 crystals, our DFT code's and VASP's mean charges of an element differed by 0.01 e in the median, and by about 0.3 e at most, in perchlorates, where our DFT code's match a calculation with all the electrons."}, "notes": ["A Bader charge is not an oxidation state: in a salt it's usually smaller, and in an alloy it also counts how the atoms share the space.", "Our own script averages the atoms' charges, and gives any maximum of the density on a bond between two like atoms of a non-metal or metalloid to those atoms.", "Electrons between the atoms, as in an electride, count as an atom's unless the density has a maximum there.", "The values leave out spin–orbit coupling."], "values": {"mean_charges_e": {"Zr": 1.57, "Ti": 1.4, "Sb": -1.16, "P": -1.82}, "mean_basin_volumes_Å3": {"Zr": 14.6, "Ti": 10.7, "Sb": 30.1, "P": 23.2}}, "structure": {"cell": {"a": 3.744, "c": 12.943}, "sites": [["Zr", "2b", "1/3", "2/3", 0], ["Ti", "2b", "1/3", "2/3", 0.2964], ["Sb", "2b", "1/3", "2/3", 0.6559], ["P", "2a", 0, 0, 0.3893]], "relaxed_in": "r²SCAN", "starting_structure": "a calculated one from the Open Quantum Materials Database"}, "ground_state": {"method": "r²SCAN", "program": "our DFT code", "energy_above_hull_meV_per_atom": 9, "magnetic_order": "none"}, "run_times": {"this_property": ["Our DFT code, r²SCAN single point with Bader charges (8 atoms, 676 k-points): 24 s on 4 vCPUs (AMD EPYC)."]}}